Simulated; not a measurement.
{"formula": "TcSbO2F8", "space_group": "P2_1/c", "property": "refractive index and optical absorption", "method": {"name": "r²SCAN+rVV10 by independent particles, moved to HSE06's gap, without excitons, local fields, phonons or spin–orbit coupling", "program": "dft", "known_error": "In our tests on 54 crystals with direct gaps over 1.2 eV, it missed the refractive index measured below the gap by 3% on average, while Abbe numbers were about a quarter too high, and absorption near the edge was often only half the measured."}, "notes": ["Local fields would lower the index and the absorption most for light polarised perpendicular to its chains. If p, d or f levels of Sb form a band edge, spin–orbit coupling mixes them, which can brighten a weak or forbidden transition, though not one that parity forbids.", "The onsets share the error of HSE06's gap. In our tests on 35 oxides of early transition metals to which it gave over 4 eV, HSE06's gap was always wider than the measured one, mostly an edge of absorption, by 1.0 eV on average.", "Coordinates of k are in the reciprocal axes of the conventional cell.", "The remaining notes are on the crystal's structure and ground state.", "The gap of a halide in r²SCAN+rVV10 is typically 25 to 35% too narrow, by our tests."], "structure": {"cell": {"a": 7.082, "b": 10.261, "c": 11.381, "beta": 126.04}, "sites": [["Tc", "4e", 0.0022, 0.1725, 0.155], ["Sb", "4e", 0.402, 0.0177, 0.6824], ["O", "4e", 0.053, 0.5259, 0.3144], ["O", "4e", 0.2548, 0.7437, 0.4439], ["F", "4e", 0.0435, 0.1348, 0.0151], ["F", "4e", 0.1296, 0.2507, 0.3292], ["F", "4e", 0.1756, 0.1497, 0.6462], ["F", "4e", 0.1885, 0.6126, 0.1451], ["F", "4e", 0.2825, 0.0186, 0.4859], ["F", "4e", 0.3783, 0.1189, 0.2828], ["F", "4e", 0.3807, 0.6461, 0.7781], ["F", "4e", 0.4765, 0.5148, 0.6203]], "relaxed_in": "r²SCAN+rVV10", "starting_structure": "a measured one from the Crystallography Open Database"}, "values": {"refractive_index_at_long_wavelengths": 1.69, "electronic_permittivity": 2.86, "refractive_index_at_589_nm": 1.73, "refractive_index_at_589_nm_by_polarisation": {"at 21° from c": 1.66, "at 57° from a": 1.72, "along b": 1.8}, "birefringence_at_long_wavelengths": 0.119, "birefringence_at_589_nm": 0.135, "abbe_number": 28, "onset_of_direct_absorption_at_1_per_μm_eV": 5.05, "onset_above_band_gap_eV": 0.03, "onset_of_direct_absorption_at_10_per_μm_eV": 5.26, "direct_absorption_at_589_nm_per_μm": 0, "efficiency_of_an_ideal_solar_cell_0.5_μm_thick_by_direct_absorption_percent": 0.0}, "ground_state": {"method": "r²SCAN+rVV10", "program": "dft", "energy_above_hull_meV_per_atom": 0, "magnetic_order": "none"}, "notes_on_the_results": {"notes": ["Every transition is moved up by 1.29 eV, which makes the least direct gap 5.02 eV, as in HSE06. That is also its band gap.", "The transition across r²SCAN+rVV10's least direct gap, at the zone-boundary point k = (0.5, 0, 0), is forbidden or nearly so: its Kane energy 2|p|²/m is under 0.01 eV. The first transition at that point whose mean Kane energy is 1 eV or more lies 0.39 eV higher.", "The polarisations' onsets lie close together: their spread, from where one reaches 1 per μm to where all do, is 0.03 eV.", "Up to 12 eV, the mean ε₂, smoothed by 0.1 eV, has 5 peaks, of which the lowest in energy and the most prominent are 4.1 at 5.4 eV, 3.2 at 5.9 eV, 2.9 at 9.6 eV and 3.2 at 10.2 eV.", "The remaining notes are on the crystal's structure and ground state.", "Its volume ends 7% smaller than in the measured structure from which it began. The calculation leaves out thermal and zero-point expansion."]}, "run_times": {"this_property": ["HSE06 single point with band energies (48 atoms, 12 k-points, bands at 6 k-points): 35 s on 32 vCPUs (AMD EPYC).", "r²SCAN+rVV10 single point with independent-particle optics (48 atoms, 24 k-points, 12-point k-mesh for the optics, 359 bands, k·p interpolation between the k-points): 68 s on 16 vCPUs (AMD EPYC).", "r²SCAN+rVV10 single point with independent-particle optics (48 atoms, 24 k-points, 1 k-point for the optics, 102 empty bands): 59 s on 16 vCPUs (AMD EPYC).", "Together these used 53 vCPU-minutes."]}}